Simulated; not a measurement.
{"step": "Ti(N(CH3)2)2Cl2* + AlI2* → Ti(N(CH3)2)2Cl* + AlClI2*", "face": "γ-TiAl(110)", "about": "Part of a network of reactions for the thermal atomic layer deposition of TiAl on itself. The slab was cut from the crystal at rev-vdW-DF2's lattice (a = 2.808, c = 4.064 Å), and is 8.4 Å thick, with its lowest 57% of atoms held and Al outermost. Its indices are those of the usual four-atom cell, whose a is √2 times that one. In rev-vdW-DF2 it had the lowest surface energy, by only 1 to 3%, of 8 endings of 5 low-index faces that aren't polar, each in its smallest cell, at chemical potentials midway between those of the film's equilibria with its two neighbouring solids. In rev-vdW-DF2's tests of this slab with Cl, CO and an adatom, a finer k-mesh than the energies' moved an energy of adsorption by up to 0.02 eV (1.3%), a wider cell (where the site was the same) by 0.02 eV (1.4%), and more held layers by 0.09 eV (6.0%), where the percentages are of those energies' mean size. The film is taken to be this form of the crystal, though it may grow in another, or be amorphous. The clean slab has no moment in rev-vdW-DF2, but r²SCAN+rVV10 has a magnetic state that is 5 meV an atom lower, which isn't used.", "method": "Plane-wave PAW DFT in our DFT code. rev-vdW-DF2 made the structures and vibrations, from starts that learned potentials proposed, and r²SCAN+rVV10, optB88-vdW and RPBE are single points on those structures. optB88-vdW is close kin to rev-vdW-DF2, so their agreement shows little, and RPBE has no dispersion, so it binds large fragments too weakly. A star marks what is adsorbed. Each fragment is alone in its cell on a clean face, where a film that grows is crowded and rough. Energies are electronic, with no zero-point energy unless they say so. The slab is Al64Ti48, with its lowest 64 atoms held, in a cell of 1.83 nm² by 25 Å, with a dipole correction. Its k-mesh is 2×2 shifted for structures and 2×2 shifted for energies, which are extrapolated from a Gaussian smearing of 0.2 eV. Each energy had a search for lower electronic states. rev-vdW-DF2's also tested for a magnet, and the other methods have spin only where it found one. Wavenumbers are with the slab held still, so by the reduced mass the stretch of a bond to one of its atoms is too low, by up to about half where that atom is much the lighter. Reactants and products are each at their lowest found, and apart, from runs that aren't among those timed here. For a metal complex that any cycle doses, a whole silane, H2, O2, O3 and N2O, that is only among the forms in which it lands from the gas. Atoms count as bonded within 1.22 times the sum of their covalent radii plus 0.1 Å, and hollows of different stacking aren't told apart.", "search": "The learned potential PET-MAD began 18 scans and 40 guesses with the bonds half made, and refined the lowest, which it also tried at 24 other places. Another learned potential climbed from 32 copies of the lowest tops. DFT tried 2 of the lowest paths, and a lower one may exist. Moves between sites and conformers are taken to be faster than the step. One calculator jumped between all these structures, which is the likely cause of any warning on its trajectory's energy.", "known_errors": ["Against 15 barriers of small molecules on Ru, Rh, Ir and NiAl, derived from measurements (three are those of functionals that match molecular beams, one of them RPBE), the mean absolute error was 0.41 eV (46% of the mean size) in rev-vdW-DF2, 0.50 (55%) in r²SCAN+rVV10, 0.35 (39%) in optB88-vdW and 0.16 (18%) in RPBE. On average rev-vdW-DF2 put the 7 from the gas 0.56 eV (77%) too low, the 5 splittings on the surface 0.29 eV (31%) too low and the 3 recombinations 0.28 eV (22%) too high. In rev-vdW-DF2, 29 differences between them of over 0.2 eV (0.87 on average) were 58% off, and 86% had the right sign. So rev-vdW-DF2 missed our pass mark (0.2 eV and 25%, with differences under 50% off and 85% right in sign). RPBE met it. Trends between faces are barely tested. No measured case had a halogen, a precursor or a large ligand, or was on Mo or a silicide.", "In all 26 whole reactions that were checked against tabulated enthalpies (of metal halides, carbonyls and RuO₄), all four methods put the way from the gaseous precursor to the film too far uphill, by a mean 1.6 to 1.9 eV a molecule (47% to 57% of the mean size). Their spread doesn't show this error, and how it's shared among the steps is unknown.", "A random 162 steps were searched again on PET-MAD alone, about three times as hard and from another seed. In rev-vdW-DF2 its top was over 0.1 eV lower (about 14% of a typical barrier) in 24, and that much higher in 11. Only 10 of the lower ones were converged saddles that lead to the products, and those were at most 0.5 eV lower.", "As a test of the program alone, VASP made r²SCAN+rVV10 single points on the same structures for 1099 steps of smaller fragments without spin. Its barriers differed from our DFT code's by a mean 0.004 eV (0.6% of their mean size), and by at most 0.03."], "outcome": "The top is a saddle that was converged on DFT's forces, with a negative curvature along its mode. DFT relaxations from its two sides gave the structures before and after it. Those could stop at 0.05 eV/Å, so either may be a shelf and no true minimum.", "top_above_the_reactants_eV": {"rev-vdW-DF2": 0.42, "r²SCAN+rVV10": 0.49, "optB88-vdW": 0.4, "RPBE": 0.47, "range": "0.09 eV, 20% of their mean size (0.09 eV without RPBE)"}, "reaction_energy_eV": {"rev-vdW-DF2": 0.17, "r²SCAN+rVV10": 0.17, "optB88-vdW": 0.17, "RPBE": -0.03, "range": "0.20 eV, 148% of their mean size (0.00 eV without RPBE)", "signs": "too near zero to tell"}, "rates": {"about": "By transition-state theory, at kT/h over the highest in free energy of the top and the two sides, with no tunnelling, diffusion or count of equivalent paths. Where two fragments meet, a constant is per site, and is to be multiplied by both coverages. The adsorbate's atoms vibrate harmonically on a rigid slab, with imaginary modes and those under 50 cm⁻¹ raised to that, which understates the entropy of what is loosely bound.", "°C": [200, 300, 400], "forward": {"rev-vdW-DF2_zero_point_change_to_the_top_eV": -0.03, "rev-vdW-DF2_prefactor_over_the_top_at_300_°C_per_s": "1.1e+13", "log10_rate_constant_per_s": {"rev-vdW-DF2": [8.8, 9.6, 10.1], "r²SCAN+rVV10": [8.1, 9.0, 9.6], "optB88-vdW": [9.0, 9.8, 10.3], "RPBE": [8.4, 9.2, 9.8], "range": [0.9, 0.8, 0.7], "range_without_RPBE": [0.9, 0.8, 0.7]}}, "backward": {"rev-vdW-DF2_zero_point_change_to_the_top_eV": 0.02, "rev-vdW-DF2_prefactor_over_the_top_at_300_°C_per_s": "5.0e+11", "log10_rate_constant_per_s": {"rev-vdW-DF2": [8.8, 9.3, 9.6], "r²SCAN+rVV10": [8.1, 8.7, 9.2], "optB88-vdW": [9.0, 9.4, 9.8], "RPBE": [6.2, 7.2, 7.8], "range": [2.8, 2.2, 2.0], "range_without_RPBE": [0.9, 0.7, 0.6]}}}, "in_rev-vdW-DF2": {"apart": {"Ti(N(CH3)2)2Cl2*": "Ti to 4 Al and 1 Ti; N to 1 Al (×2); Cl to 1 Al (×2)", "AlI2*": "Al to 4 Al and 1 Ti; I to 1 Al (×2)", "AlClI2*": "Al to 4 Al and 1 Ti; Cl to 1 Al; I to 1 Al (×2)", "Ti(N(CH3)2)2Cl*": "Ti to 4 Al and 1 Ti; N to 1 Al (×2)"}, "along_the_path": {"before": {"eV_against_the_top_on_the_structures_mesh": -0.52, "parting_Ti1–Cl20_Å": 2.39, "forming_Cl20–Al22_Å": 4.84, "bonded": "Ti to 4 Al and 1 Ti; N to 1 Al (×2); Cl to 1 Al (×2); Al to 4 Al and 1 Ti; I to 1 Al (×2)"}, "top": {"eV_against_the_top_on_the_structures_mesh": 0.0, "parting_Ti1–Cl20_Å": 3.41, "forming_Cl20–Al22_Å": 3.81, "bonded": "Ti to 4 Al and 1 Ti; N to 1 Al (×2); Cl to 2 Al; Cl to 1 Al; Al to 4 Al and 1 Ti; I to 1 Al (×2)"}, "after": {"eV_against_the_top_on_the_structures_mesh": -0.42, "parting_Ti1–Cl20_Å": 4.93, "forming_Cl20–Al22_Å": 2.41, "bonded": "Ti to 4 Al and 1 Ti; N to 1 Al (×2); Cl to 1 Al (×2); Al to 4 Al and 1 Ti; I to 1 Al (×2)"}}, "at_the_top": {"bonds_to_the_slab_Å": {"Ti1–Ti(s)": [2.73], "Ti1–Al(s)": [2.83, 2.87, 2.87, 3.02], "N6–Al(s)": [1.98], "N15–Al(s)": [1.98], "Cl20–Al(s)": [2.4, 2.63], "Cl21–Al(s)": [2.43], "Al22–Ti(s)": [2.57], "Al22–Al(s)": [2.82, 2.83, 2.88, 2.91], "I23–Al(s)": [2.97], "I24–Al(s)": [2.98]}, "own_bonds_Å": {"Ti1–N6": 2.2, "C2–N6": 1.48, "N6–C7": 1.48, "Ti1–N15": 2.22, "C11–N15": 1.48, "N15–C16": 1.48, "Ti1–Cl21": 2.39, "Al22–I23": 2.67, "Al22–I24": 2.67}, "bader_charge_e": -2.66, "bader_charges_e": {"Ti1": 1.2, "C2": 0.28, "N6": -1.36, "C7": 0.3, "C11": 0.29, "N15": -1.36, "C16": 0.29, "Cl20": -0.84, "Cl21": -0.74, "Al22": 0.66, "I23": -0.71, "I24": -0.71}, "work_function_eV": {"clean": 4.27, "with_it": 4.18}, "d_band_centre_of_the_bonded_atoms_when_clean_eV": 1.13, "largest_move_of_a_slab_atom_Å": 0.23, "wavenumbers_cm-1": "78i 22 26 31 57 65 72 75 80 96 112 125 139 147 148 162 187 193 201 206 215 226 242 256 267 279 282 287 295 308 312 321 398 406 508 511 881 886 1008 1012 1068 1068 1085 1087 1121 1122 1192 1196 1383 1385 1411 1413 1418 1420 1436 1437 1439 1442 1452 1453 2869 2883 2890 2899 2922 2936 2940 2952 3017 3023 3037 3048", "structure_Å": "Ti1 0.00 0.00 1.54; C2 2.80 -0.62 2.75; H3 2.73 -1.53 2.15; H4 2.42 -0.83 3.77; H5 3.87 -0.35 2.85; N6 2.06 0.50 2.13; C7 2.40 1.72 2.90; H8 2.03 2.62 2.40; H9 3.50 1.80 2.99; H10 1.97 1.68 3.92; C11 -2.91 0.21 2.85; H12 -2.55 0.44 3.86; H13 -3.92 -0.24 2.93; H14 -2.99 1.16 2.30; N15 -2.00 -0.74 2.15; C16 -2.07 -2.01 2.92; H17 -3.13 -2.28 3.10; H18 -1.57 -1.92 3.89; H19 -1.61 -2.84 2.36; Cl20 0.89 -3.25 2.06; Cl21 -0.57 2.16 2.41; Al22 2.21 -6.74 1.29; I23 0.25 -7.41 2.98; I24 4.16 -6.11 3.00; Ti(s) 0.00 -0.04 -1.19; Al(s) 2.36 0.77 0.19; Al(s) -2.36 -0.95 0.22; Al(s) 0.01 2.46 0.07; Al(s) -0.10 -2.58 -0.02; Al(s) 2.26 -4.13 -0.01; Ti(s) 2.15 -6.64 -1.28; Al(s) -0.26 -7.57 0.06; Al(s) 4.56 -5.74 0.07; Al(s) 2.01 -9.20 -0.07"}}, "notes": ["Whatever has over nine atoms other than H is in a wider cell than the rest. Each energy is taken against its own cell's clean slab."], "notes_on_the_results": {"doubts": ["The minimum just before the top, with the reactants side by side, lies 0.10 eV below them apart, so the barrier from there is that much higher."]}, "run_times": ["a search for a fragment's poses with the learned potential PET-MAD (133 atoms): 1,785 s on 16 vCPUs (AMD EPYC).", "a search for a step's saddles with the learned potential PET-MAD (136 atoms): 1,926 s on 16 vCPUs (AMD EPYC).", "rev-vdW-DF2 search for a saddle and its ends in our DFT code, with the learned potential PET-MAD choosing the steps (136 atoms): 1,158 s on 16 vCPUs (AMD EPYC).", "rev-vdW-DF2 relaxation of a slab in our DFT code (112 atoms): 58 s on 16 vCPUs (AMD EPYC).", "rev-vdW-DF2 single point on a slab in our DFT code, with a search for lower electronic states, 3 runs (112 to 136 atoms): 33 to 1,088 s each on 16 vCPUs (AMD EPYC, Intel Xeon).", "r²SCAN+rVV10 single point on a slab in our DFT code, with a search for lower electronic states, 2 runs (112 to 136 atoms): 116 to 194 s each on 16 vCPUs (AMD EPYC, Intel Xeon).", "optB88-vdW single point on a slab in our DFT code, with a search for lower electronic states, 2 runs (112 to 136 atoms): 62 to 92 s each on 16 vCPUs (AMD EPYC, Intel Xeon).", "RPBE single point on a slab in our DFT code, with a search for lower electronic states, 2 runs (112 to 136 atoms): 26 to 110 s each on 16 vCPUs (AMD EPYC, Intel Xeon).", "searches for saddles and their ends with a learned potential, and not DFT (136 atoms): 23 s on one shared H100.", "rev-vdW-DF2 force constants of an adsorbate by finite differences in our DFT code, 4 runs (136 atoms): 1,045 to 2,704 s each on 16 vCPUs (AMD EPYC, Intel Xeon)."]}